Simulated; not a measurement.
{"formula": "Ni4Pd3Pt2", "space_group": "C2/m", "property": "plasma frequency and Fermi velocity", "method": {"name": "r²SCAN", "program": "The DFT code and BoltzTraP2 26.3.1", "known_error": "In our tests on 28 metals, its plasma frequencies missed the measured ones by 13% in the median and were mostly too high, most of all in the magnets Fe and FeSn, at 1.7 and 2.6 times the measured."}, "notes": ["BoltzTraP2 interpolated the bands from 3924 irreducible k-points. The sums over the Fermi surface are at 300 K, without spin–orbit coupling. The plasma frequency is Drude's, unscreened. All electrons are taken to have one mean free path λ, which isn't calculated. Correlations that make electrons heavier are left out.", "These are the figures of the magnetic order that is given, and can change much with that order.", "The remaining notes are on the crystal's structure and ground state.", "r²SCAN can give a metal moments that are too large, or that the real one lacks, and can choose the wrong order."], "structure": {"cell": {"a": 8.191, "b": 3.83, "c": 7.932, "beta": 105.36}, "sites": [["Ni", "4i", 0.0004, 0, 0.6682], ["Ni", "4i", 0.3364, 0, 0.1122], ["Pd", "2a", 0, 0, 0], ["Pd", "4i", 0.3343, 0, 0.4371], ["Pt", "4i", 0.3287, 0, 0.7842]], "relaxed_in": "r²SCAN", "starting_structure": "a calculated one from the Alexandria database"}, "values": {"plasma_frequency_eV": 4.83, "rms_fermi_velocity_1e5_m_per_s": 3.85, "resistivity_times_mean_free_path_1e-16_ohm_m2": 11.3, "lowest_plasma_frequency_eV": 4.49, "highest_plasma_frequency_eV": 5.04, "resistivity_times_mean_free_path_along_best_axis_1e-16_ohm_m2": 10.5, "resistivity_times_mean_free_path_along_worst_axis_1e-16_ohm_m2": 11.9, "spin_polarisation_of_current_percent": 48}, "ground_state": {"method": "r²SCAN", "program": "dft", "energy_above_hull_meV_per_atom": 31, "magnetic_order": "ferromagnetic"}, "notes_on_the_results": {"notes": ["The plasma frequency is 5.04 eV at 19° from c, 4.94 at 19° from the normal to the bc plane and 4.49 along b, with a root mean square of 4.83.", "The resistivity times λ is 10.5 × 10⁻¹⁶ Ω m² at 11° from the normal to the ab plane, 11.6 along b and 11.9 at 11° from a, with a harmonic mean of 11.3.", "The mean plasma frequency is 4.16 eV for the majority spin and 2.46 eV for the minority spin, which add in squares. In these sums the two spins have 0.11 and 0.69 states per eV and atom, with root-mean-square velocities of 8.82 and 2.11 × 10⁵ m/s. With one relaxation time, the current's spin polarisation is 48%, in favour of the majority spin."]}, "run_times": {"this_property": ["r²SCAN single point with band energies, 19 runs (9 atoms, 768 k-points, spin-polarised): from 37 s to 61 s (both of those: bands at 405 k-points) on 16 vCPUs (AMD EPYC), summing to 15 min.", "BoltzTraP2, band interpolation and Boltzmann transport, 3 runs (9 atoms): from 32 s (15 bands, 164 irreducible k-points) to 46 s (16 bands, 1,214 irreducible k-points) on 4 vCPUs (AMD EPYC), summing to 1.9 min.", "BoltzTraP2, band interpolation and Boltzmann transport (9 atoms, 16 bands, 3,924 irreducible k-points): 65 s on 32 vCPUs (Intel Xeon).", "Together these used 4.8 vCPU-hours."]}}